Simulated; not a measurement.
{"formula": "Cr3IrN", "space_group": "Pm-3m", "property": "electric field gradients and quadrupole couplings", "method": {"name": "r²SCAN", "program": "dft", "known_error": "In our tests on 74 crystals, none a known magnet or with a U, 83 quadrupole couplings lay typically 10% from the measured ones, but small ones can be far off, and in four salts with nearly degenerate d orbitals Fe's Mössbauer splittings were mostly 1.6 to 3 times too large."}, "notes": ["The gradients are for atoms at rest. Vzz is the tensor's principal value of largest size. A coupling is the size of eQVzz/h, for the isotope's tabulated quadrupole moment Q (Stone, IAEA, INDC(NDS)-0833, 2021).", "Spin–orbit coupling is left out, which can move the gradients at and beside Ir. In our tests it moved some heavy elements' by next to nothing, and Bi's in Bi₂Se₃ by over half.", "The remaining notes are on the crystal's structure and ground state.", "r²SCAN can give a metal moments that are too large, or that the real one lacks, and can choose the wrong order.", "r²SCAN puts the magnetic metals Cr, Fe and Co too low in energy beside many of their compounds, so this crystal's energy above the hull may be too high."], "caution": "Some of these results are doubtful; see the notes after them.", "values": {"sites": {"Cr": {"Vzz_1e21_V_per_m2": -4.53, "asymmetry": 0.0, "Vzz_axis": "along ⟨100⟩", "isotope": "53Cr", "quadrupole_coupling_size_MHz": 16.4, "highest_NQR_line_MHz": 8.21}, "Ir": {"Vzz_1e21_V_per_m2": null}, "N": {"Vzz_1e21_V_per_m2": -1.19, "asymmetry": 0.0, "isotope": "14N", "quadrupole_coupling_size_MHz": 0.586, "highest_NQR_line_MHz": 0.439}}}, "structure": {"cell": {"a": 3.879}, "sites": [["Cr", "3c", 0, 0.5, 0.5], ["Ir", "1a", 0, 0, 0], ["N", "1b", 0.5, 0.5, 0.5]], "relaxed_in": "r²SCAN", "starting_structure": "a calculated one from the Materials Project"}, "ground_state": {"method": "r²SCAN", "program": "dft", "energy_above_hull_meV_per_atom": 94, "magnetic_order": "ferrimagnetic"}, "notes_on_the_results": {"notes": ["In 10²¹ V/m², Vzz comes out as +4.89 (asymmetry 0.00) at Ir. That isn't given as a value, since this run lacks the harder PAW data that we use for that element.", "Among the atoms of Cr, Vzz lies along 3 different directions.", "By Löwdin's projections, Cr's d orbitals hold 4.92 electrons, and dxy + dx²−y² − (dxz + dyz)/2 − dz² is +0.12, with z along the axis of Vzz. These counts move charge from anions to cations, so they compare only between sites with like neighbours, and to about 0.03 electron. A positive imbalance makes Vzz more positive, but uneven p orbitals, which aren't counted, often outweigh it.", "At N, a coarser mesh of k-points may change the gradient by up to a quarter, or by 0.04 × 10²¹ V/m² where it is small.", "The gradients are those of the magnetic state, whose order, uneven filling of the orbitals or slight distortion can give a site a gradient or an asymmetry that the structure's symmetry forbids. Where it makes a site's atoms differ, the largest is given. Vzz runs from −4.53 to +4.03 at Cr. An NQR line leaves out the hyperfine field of that order, which would split it.", "The remaining notes are on the crystal's structure and ground state.", "In its magnetic order, a distortion strains the crystal by up to 0.2%, which is averaged out in the structure that is given."]}, "run_times": {"this_property": ["r²SCAN single point with electric field gradients (5 atoms, 6,750 k-points, spin-polarised): 44 s on 16 vCPUs (Intel Xeon).", "r²SCAN single point with electric field gradients (5 atoms, 3,136 k-points, spin-polarised): 37 s on 4 vCPUs (AMD EPYC).", "r²SCAN single point (5 atoms, 1,458 k-points, spin-polarised): 34 s on 4 vCPUs (AMD EPYC).", "Together these used 16 vCPU-minutes."]}}